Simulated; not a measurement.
{"formula": "Pd2AgAu", "space_group": "Imma", "property": "band gap", "method": {"name": "HSE06, without phonons or spin–orbit coupling", "program": "dft", "known_error": "In our tests HSE06 closed several narrow gaps, of up to 0.3 eV, and an optical one of 0.75 eV. A zero can also be false where the real crystal has a lower symmetry."}, "caution": "The crystal's structure or ground state is in some doubt; see the notes after the results.", "values": {"band_gap_eV": 0.0, "band_gap_with_spin_orbit_eV": null}, "structure": {"cell": {"a": 5.639, "b": 8.059, "c": 5.655}, "sites": [["Pd", "4a", 0, 0, 0], ["Pd", "4c", 0.25, 0.25, 0.25], ["Ag", "4d", 0.25, 0.25, 0.75], ["Au", "4b", 0, 0, 0.5]], "relaxed_in": "r²SCAN", "starting_structure": "a guess, made by putting other elements into another crystal's structure, and relaxing or resizing it with learned potentials"}, "ground_state": {"method": "r²SCAN", "program": "dft", "energy_above_hull_meV_per_atom": 0, "band_gap_eV": 0.0, "band_gap_with_spin_orbit_eV": 0.0, "magnetic_order": "none"}, "notes_on_the_results": {"notes": ["HSE06 with spin–orbit coupling wasn't run, since so plain a metal would have no gap with it either.", "The remaining notes are on the crystal's structure and ground state.", "Learned potentials relaxed some other structures of this formula and put them higher, and DFT didn't calculate them, so one may still be lower."]}, "run_times": {"this_property": ["HSE06 single point with band energies (8 atoms, 5×5×5 k-mesh, bands at 10 k-points): 21 s on 16 vCPUs (AMD EPYC)."]}}